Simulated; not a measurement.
{"formula": "LiSn2As2", "space_group": "R-3m", "property": "relaxed structure and ground state", "method": {"name": "B3LYP", "program": "dft", "in_general": "The crystal is relaxed with density functional theory in a plane-wave PAW code, using B3LYP, a hybrid functional that was fitted to molecules, with a fifth of exact exchange, with spin. DFT starts from a learned potential's guess (PET-MAD or PET-OMat) where that lies near the starting structure, and from the starting structure too where the guess goes far. A few collinear magnetic orders are tried wherever a moment survives, and the relaxation keeps the starting symmetry unless such an order lowers it. All this is at 0 K, for perfectly ordered crystals, without zero-point energy, spin–orbit coupling, a Hubbard U or long-range dispersion forces. Here r²SCAN relaxes each crystal first and searches its magnetic orders. B3LYP then relaxes it again on a coarser k-mesh, and its energy is corrected to the usual mesh by the change that r²SCAN shows between the two. In HSE06, where we tested it, that leaves an error of about 2 meV per atom in an insulator, and up to 20 in a metal. Where both functionals give a crystal no moments and a gap of over 0.15 eV, and r²SCAN shows that the coarser mesh displaces its structure, that is corrected in the same way.", "caveats": ["The real crystal has Sn in place of some of this Li. This is the ideal LiSn₂As₂."]}, "notes": ["B3LYP began from r²SCAN's result, and ran on a coarser k-mesh. Its energy is corrected to the usual mesh by the change that r²SCAN shows between the two, which in a metal leaves it uncertain by 5 to 20 meV per atom."], "structure": {"cell": {"a": 4.058, "c": 27.098}, "sites": [["Li", "3a", 0, 0, 0], ["Sn", "6c", 0, 0, 0.2157], ["As", "6c", 0, 0, 0.4002]], "relaxed_in": "B3LYP", "starting_structure": "a calculated one, made by putting other elements into a structure from the Materials Project or the Crystallography Open Database and relaxing it with the learned potential PET-OMat", "before_relaxation": {"space_group": "R-3m", "cell": {"a": 4.015, "c": 26.041}, "sites": [["Li", "3a", 0, 0, 0], ["Sn", "6c", 0, 0, 0.2144], ["As", "6c", 0, 0, 0.3977]]}}, "values": {"volume_Å3_per_atom": 25.77, "density_g_per_cm3": 5.08, "formation_energy_eV_per_atom": -0.216, "band_gap_eV": 0.0, "magnetic_order": "none"}, "notes_on_the_results": {"notes": ["Relaxed LiSn₂As₂: space group R-3m, 5 atoms in the primitive cell, 25.77 Å³ per atom, 5.08 g/cm³", "Neighbours: Li has 6 As at 2.96 Å [LiAs₆ octahedron, angles 86 to 94°]. Sn has 3 As at 2.72 Å [SnAs₃ trigonal pyramid]. As has 3 Sn at 2.72 Å and 3 Li at 2.96 Å. The shortest Sn–Sn distance is 3.54 Å and Li–Sn 3.96 Å.", "The strongest bonds, judged by their lengths, form layers, and the shortest contact between those is Sn–Sn at 3.54 Å.", "Formation energy: −0.216 eV per atom, from bcc Li (space group Im-3m), grey Sn (space group Fd-3m) and grey As (space group R-3m).", "Magnetism: no moments.", "r²SCAN had relaxed the crystal to 23.77 Å³ per atom.", "Band gap (B3LYP): none, so it is a metal."]}, "run_times": {"this_calculation": ["The learned potential PET-MAD, first guess at the structure, which DFT may not use (5 atoms): 10 s on 4 vCPUs (Intel Xeon).", "r²SCAN single point, 5 runs (5 atoms): from 3 s (100 k-points) to 6 s (722 k-points) on 4 vCPUs (AMD EPYC), summing to 24 s.", "r²SCAN relaxation (5 atoms, 392 k-points, 9 steps): 13 s on 4 vCPUs (AMD EPYC).", "r²SCAN relaxation (5 atoms, 800 k-points, 5 steps): 11 s on 16 vCPUs (Intel Xeon).", "B3LYP relaxation (5 atoms, 100 k-points, 7 steps): 8.2 min on 16 vCPUs (AMD EPYC).", "Together these used 2.3 vCPU-hours."]}}